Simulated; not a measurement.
{"formula": "CoNi2", "space_group": "C2/m", "property": "magnetic moments under pressure", "method": {"name": "r²SCAN, from cells of slightly less and more volume with the shape and atoms relaxed, at 0 K", "program": "dft", "known_error": "In our tests of r²SCAN on three strongly magnetic metals, the net moment's fall with pressure was within 12% of the measured one in two of them, but three times too small in YFe₂, and in 29 crystals whose d ln m/d ln V was 1 or more, another meta-GGA found no magnetic order in half, and typically differed by a factor of two in the rest."}, "notes": ["The remaining notes are on the crystal's structure and ground state.", "r²SCAN puts the magnetic metals Cr, Fe and Co too low in energy beside many of their compounds, so one that has been made can seem unstable, most of all where that element is among its competing phases.", "r²SCAN can give a metal moments that are too large, or that the real one lacks, and can choose the wrong order."], "values": {"log_moment_slope_with_log_volume": 0.55, "hydrostatic_bulk_modulus_GPa": 222}, "structure": {"cell": {"a": 8.197, "b": 2.445, "c": 7.018, "beta": 115.68}, "sites": [["Co", "4i", 0.3322, 0, 0.1676], ["Ni", "2a", 0, 0, 0], ["Ni", "2c", 0, 0, 0.5], ["Ni", "4i", 0.334, 0, 0.6672]], "relaxed_in": "r²SCAN", "starting_structure": "a calculated one from the Alexandria database"}, "ground_state": {"method": "r²SCAN", "program": "dft", "energy_above_hull_meV_per_atom": 24, "magnetic_order": "ferromagnetic"}, "notes_on_the_results": {"notes": ["With 2% less and more volume (steps of 0.02 in ln V), and the shape and atoms relaxed, in the same magnetic order, the pressure changes by +4.67 and −4.23 GPa, which is a bulk modulus of 222 GPa. Each 1% of volume changes a by 0.33%, b by 0.30% and c by 0.38%, and the angles too.", "The integral of the spin density's size, which is 1.31 μB per atom, changes by −1.11% when squeezed and by +1.10% when stretched, so d ln m/d ln V is 0.55. The net moment changes by −0.028 and +0.028 μB per formula unit.", "The remaining notes are on the crystal's structure and ground state.", "Another structure of this formula, one from Alexandria in space group Immm, lies 18 meV per atom below the crystal."]}, "run_times": {"this_property": ["r²SCAN relaxation in a fixed cell, 9 runs (6 atoms, 1,458 k-points, spin-polarised): from 37 s (1 step) to 78 s (3 steps) on 16 vCPUs (Intel Xeon), summing to 8.2 min."]}}